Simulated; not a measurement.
{"material": "Nb₃Os on AlGaSb₂(110)", "family": "metallic compounds on III–V and II–VI semiconductors", "design": {"semiconductor": "AlGaSb2", "face": "(110)", "contact": "Nb3Os"}, "name": "Nb₃Os on AlGaSb₂(110)", "semiconductor": "AlGaSb2", "semiconductor_face": "(110)", "contact": "Nb3Os", "contact_structure": "relaxed from COD 1523064", "contact_space_group": "Pm-3n", "spin": "none, so any magnetic order is left out", "terminating_element": null, "segregated_element": null, "method": "Periodic cells of alternating semiconductor and contact, each with two interfaces and its own orientation of the contact, which takes the strain. The learned potential PET-MAD chose each cell's endings and arrangement. Our DFT code then relaxed all but the semiconductor's middle in r²SCAN (PAW, 480 eV). A barrier joins r²SCAN's Fermi level to the bulk's HSE06 band edges through the electrostatic potential in that middle, with spin–orbit coupling in the valence edge. It and the interface energy are means of the cell's two interfaces. The interface energy is against the bulk semiconductor and the strained contact, whose strain energy is the learned potential's, at the chemical potentials given, which are in the middle of any range that is left free, and against the pure element for any added atoms. That with no reservoir has each cell at the potentials that favour it least, of those that the two crystals allow with the difference between the two mixed elements held as given. A relaxation has settled once its forces are under 0.12 eV/Å and the next step promises under 0.03 eV, or once they are under 0.35 eV/Å and two steps have gained under 0.03 eV.", "check_against_measurements": {"summary": "This method failed its comparison with measurements on such contacts. Against 47 published barriers of cleanly laid contacts on III–V crystals, nearly all pure metals and two on an antimony-covered face, it was 0.30 eV off (root mean square), and 0.19 eV too low on average. The difference between two contacts on one crystal was 0.22 eV off, which is worse than the 0.17 eV of predicting none, though the difference between two semiconductors under one metal did beat that. These compounds, the ordered alloys and interface energies are unchecked. So these values are this method's, and aren't known to be a real contact's.", "properties": {}}, "notes": ["every interface is clean and at 0 K; the search lets the outer 3 to 4 Å of each crystal mix, which for a reactive metal can take up most or all of the contact, as that may be only 11 Å thick", "the search is short and can miss the lowest arrangement, and the barriers have no image lowering or band bending", "the k-mesh is shifted to leave out the zone's centre, so states at a band's very edge aren't sampled; a negative barrier means that the Fermi level lies in the band, and its size is rough", "VASP supplied the band edges' small steps from the k-mesh to the true extrema, and the spin–orbit shift", "the two mixed elements' chemical potentials differ as the energies of formation of AlSb and GaSb do, or as nearly as the contact allows", "AlGaSb₂ is an ordered crystal, which stands for the alloy with equal parts", "a parent compound's calculated gap is 0.2 to 0.4 eV too narrow, so this crystal's is probably narrower than the real alloy's"], "electron_barrier_eV": 0.44, "hole_barrier_eV": 0.41, "hse06_band_gap_eV": 0.85, "interface_energy_J_per_m2": 0.81, "interface_energy_with_no_reservoir_J_per_m2": 1.11, "values_are": "means over the cells", "cells_without_a_result": 0, "barrier_standard_error_eV": 0.1, "barrier_standard_error_is": "from the 0.14 eV by which such a contact's cells usually scatter", "chemical_potentials_against_the_elements_eV": {"Al": -0.3, "Ga": -0.23, "Sb": -0.23, "Nb": -0.2, "Os": -0.61}, "cells": [{"contact_face": "(110)", "contact_strains_percent": [3.7, 3.5], "area_angstrom2": 80.4, "formula": "Al17Ga18Nb48Os12Sb36", "electron_barrier_eV": 0.48, "hole_barrier_eV": 0.37, "interface_energy_J_per_m2": 0.72, "rough_electron_barriers_at_the_semiconductors_upper_and_lower_faces_from_the_field_in_its_middle_eV": [0.54, 0.42], "k_mesh": [4, 4, 1], "largest_force_eV_per_angstrom": 0.078, "relaxation_settled": true, "thickest_mixed_layer_angstrom": 0.0, "contact_atoms": 60, "contact_atoms_over_3.6_angstrom_from_the_semiconductors": 36, "structure_from_the_learned_potential": {"lattice_angstrom": [[4.358, 6.152, 0.0], [-8.716, 6.152, 0.0], [-2.083, -2.172, 38.114]], "species": ["Os", "Os", "Os", "Os", "Nb", "Nb", "Nb", "Nb", "Nb", "Nb", "Nb", "Nb", "Nb", "Nb", "Nb", "Nb", "Ga", "Ga", "Sb", "Sb", "Ga", "Sb", "Al", "Sb", "Sb", "Sb", "Al", "Al", "Sb", "Ga", "Sb", "Ga", "Ga", "Sb", "Sb", "Al", "Sb", "Al", "Sb", "Al", "Ga", "Sb", "Ga", "Sb", "Ga", "Sb", "Sb", "Al", "Sb", "Al", "Sb", "Al", "Ga", "Sb", "Ga", "Sb", "Ga", "Sb", "Sb", "Al", "Sb", "Al", "Sb", "Al", "Ga", "Sb", "Ga", "Sb", "Ga", "Sb", "Sb", "Al", "Sb", "Al", "Al", "Sb", "Ga", "Ga", "Sb", "Sb", "Sb", "Ga", "Al", "Sb", "Sb", "Sb", "Al", "Nb", "Nb", "Nb", "Nb", "Nb", "Nb", "Nb", "Nb", "Nb", "Nb", "Nb", "Nb", "Os", "Os", "Os", "Os", "Nb", "Nb", "Nb", "Nb", "Nb", "Nb", "Nb", "Nb", "Nb", "Nb", "Nb", "Nb", "Os", "Os", "Os", "Os", "Nb", "Nb", "Nb", "Nb", "Nb", "Nb", "Nb", "Nb", "Nb", "Nb", "Nb", "Nb"], "cartesian_positions_angstrom": [[-4.116, 6.71, -15.53], [0.273, 8.25, -15.509], [-4.111, 11.309, -15.514], [0.256, 3.639, -15.492], [-5.708, 4.436, -14.711], [-2.489, 4.394, -14.69], [-6.866, 7.439, -14.676], [-1.36, 1.371, -14.67], [-4.132, 8.976, -13.892], [2.42, 4.389, -13.883], [-1.928, 7.467, -13.862], [0.289, 5.97, -13.848], [-0.312, 3.012, -12.878], [-7.987, 5.753, -12.851], [-3.566, 2.849, -12.81], [-4.644, 5.942, -12.793], [-1.935, 9.791, -12.3], [-2.002, 5.173, -12.245], [2.517, 6.68, -11.994], [-6.398, 8.14, -11.974], [-3.42, 7.772, -11.32], [-0.612, 7.261, -11.071], [-2.231, 2.93, -10.178], [-4.429, 4.662, -10.05], [-4.224, 11.029, -9.891], [-0.06, 4.539, -9.812], [-6.375, 9.465, -9.667], [-2.308, 9.23, -9.535], [-2.208, 1.611, -7.756], [-4.356, 6.124, -7.664], [-6.506, 7.722, -7.647], [-0.021, 0.085, -7.624], [0.045, 6.131, -7.592], [-2.159, 7.596, -7.497], [-4.358, 4.62, -5.448], [-2.179, 9.228, -5.448], [-4.358, 10.772, -5.448], [2.179, 3.076, -5.448], [0.0, 4.62, -5.448], [-2.179, 3.076, -5.448], [-4.358, 6.152, -3.269], [-2.179, 7.684, -3.269], [4.358, 6.152, -3.269], [-6.537, 7.684, -3.269], [0.0, 6.152, -3.269], [2.179, 7.684, -3.269], [-4.358, 4.62, -1.09], [-2.179, 9.228, -1.09], [-4.358, 10.772, -1.09], [2.179, 3.076, -1.09], [0.0, 4.62, -1.09], [-2.179, 3.076, -1.09], [-4.358, 6.152, 1.09], [-2.179, 7.684, 1.09], [4.358, 6.152, 1.09], [-6.537, 7.684, 1.09], [0.0, 6.152, 1.09], [2.179, 7.684, 1.09], [-4.358, 4.62, 3.269], [-2.179, 9.228, 3.269], [-4.358, 10.772, 3.269], [2.179, 3.076, 3.269], [0.0, 4.62, 3.269], [-2.179, 3.076, 3.269], [-4.358, 6.152, 5.448], [-2.179, 7.684, 5.448], [4.358, 6.152, 5.448], [-6.537, 7.684, 5.448], [0.0, 6.152, 5.448], [2.179, 7.684, 5.448], [-4.287, 10.739, 7.565], [2.2, 3.161, 7.578], [-0.025, 4.617, 7.61], [-2.16, 9.154, 7.629], [-2.218, 3.087, 7.658], [-4.398, 4.608, 7.714], [0.135, 0.336, 9.366], [0.068, 6.199, 9.752], [-2.377, 7.423, 9.718], [-6.418, 7.97, 9.845], [-2.1, 1.622, 9.876], [-4.95, 5.71, 10.148], [-2.434, 9.633, 11.301], [0.334, 4.547, 11.935], [-8.43, 5.95, 11.989], [-4.006, 3.018, 12.074], [-4.062, 7.603, 12.118], [-6.686, 8.47, 12.811], [-1.381, 2.122, 12.854], [-5.635, 5.273, 12.864], [-2.319, 5.437, 12.987], [-4.006, 9.874, 13.82], [2.508, 5.275, 13.869], [0.361, 6.857, 13.901], [-1.814, 8.407, 13.915], [-7.798, 6.868, 14.624], [-4.56, 6.862, 14.66], [-0.222, 3.743, 14.65], [-3.444, 3.813, 14.716], [-1.828, 1.453, 15.488], [-1.824, 6.073, 15.507], [-6.195, 9.15, 15.492], [-6.186, 4.545, 15.522], [-4.52, 11.495, 16.431], [-0.163, 8.418, 16.482], [-3.476, 8.357, 16.467], [0.867, 5.264, 16.458], [-6.19, 6.845, 17.268], [-1.816, 3.767, 17.301], [-4.001, 5.319, 17.306], [0.348, 2.221, 17.27], [-5.668, 9.88, 18.123], [-1.304, 6.808, 18.153], [-2.349, 9.968, 18.14], [2.025, 6.882, 18.139], [-8.366, 6.071, 19.043], [-4.001, 3.004, 19.062], [-4.007, 7.616, 19.053], [0.356, 4.536, 19.054], [-6.709, 8.419, 19.957], [-2.338, 5.35, 19.977], [-5.662, 5.272, 19.973], [-1.306, 2.193, 19.971], [-4.013, 9.919, 20.805], [0.363, 6.849, 20.821], [-1.819, 8.388, 20.819], [2.529, 5.302, 20.817], [-7.855, 6.804, 21.651], [-3.462, 3.744, 21.654], [-4.534, 6.877, 21.646], [-0.162, 3.801, 21.66]]}, "structure_relaxed_in_r2scan": {"lattice_angstrom": [[4.358, 6.152, 0.0], [-8.716, 6.152, 0.0], [-2.113, -2.201, 38.121]], "species": ["Os", "Os", "Os", "Os", "Nb", "Nb", "Nb", "Nb", "Nb", "Nb", "Nb", "Nb", "Nb", "Nb", "Nb", "Nb", "Ga", "Ga", "Sb", "Sb", "Ga", "Sb", "Al", "Sb", "Sb", "Sb", "Al", "Al", "Sb", "Ga", "Sb", "Ga", "Ga", "Sb", "Sb", "Al", "Sb", "Al", "Sb", "Al", "Ga", "Sb", "Ga", "Sb", "Ga", "Sb", "Sb", "Al", "Sb", "Al", "Sb", "Al", "Ga", "Sb", "Ga", "Sb", "Ga", "Sb", "Sb", "Al", "Sb", "Al", "Sb", "Al", "Ga", "Sb", "Ga", "Sb", "Ga", "Sb", "Sb", "Al", "Sb", "Al", "Al", "Sb", "Ga", "Ga", "Sb", "Sb", "Sb", "Ga", "Al", "Sb", "Sb", "Sb", "Al", "Nb", "Nb", "Nb", "Nb", "Nb", "Nb", "Nb", "Nb", "Nb", "Nb", "Nb", "Nb", "Os", "Os", "Os", "Os", "Nb", "Nb", "Nb", "Nb", "Nb", "Nb", "Nb", "Nb", "Nb", "Nb", "Nb", "Nb", "Os", "Os", "Os", "Os", "Nb", "Nb", "Nb", "Nb", "Nb", "Nb", "Nb", "Nb", "Nb", "Nb", "Nb", "Nb"], "cartesian_positions_angstrom": [[-4.093, 6.718, -15.518], [0.315, 8.264, -15.51], [-4.09, 11.323, -15.511], [0.292, 3.657, -15.475], [-5.658, 4.453, -14.685], [-2.456, 4.418, -14.684], [-6.847, 7.409, -14.657], [-1.318, 1.418, -14.654], [-4.085, 8.989, -13.892], [2.465, 4.433, -13.868], [-1.876, 7.481, -13.834], [0.318, 6.015, -13.824], [-0.248, 3.076, -12.905], [-7.973, 5.763, -12.861], [-3.546, 2.94, -12.819], [-4.579, 5.945, -12.762], [-1.948, 9.838, -12.253], [-1.944, 5.17, -12.217], [2.561, 6.756, -11.972], [-6.321, 8.2, -11.996], [-3.338, 7.753, -11.318], [-0.55, 7.302, -11.102], [-2.304, 2.886, -10.12], [-4.485, 4.622, -10.059], [-4.215, 11.063, -9.875], [-0.128, 4.454, -9.774], [-6.385, 9.513, -9.676], [-2.352, 9.226, -9.503], [-2.255, 1.569, -7.727], [-4.399, 6.112, -7.672], [-6.53, 7.746, -7.656], [-0.03, 0.091, -7.614], [-0.005, 6.103, -7.615], [-2.194, 7.57, -7.491], [-4.358, 4.62, -5.448], [-2.179, 9.228, -5.448], [-4.358, 10.772, -5.448], [2.179, 3.076, -5.448], [0.0, 4.62, -5.448], [-2.179, 3.076, -5.448], [-4.358, 6.152, -3.269], [-2.179, 7.684, -3.269], [4.358, 6.152, -3.269], [-6.537, 7.684, -3.269], [0.0, 6.152, -3.269], [2.179, 7.684, -3.269], [-4.358, 4.62, -1.09], [-2.179, 9.228, -1.09], [-4.358, 10.772, -1.09], [2.179, 3.076, -1.09], [0.0, 4.62, -1.09], [-2.179, 3.076, -1.09], [-4.358, 6.152, 1.09], [-2.179, 7.684, 1.09], [4.358, 6.152, 1.09], [-6.537, 7.684, 1.09], [0.0, 6.152, 1.09], [2.179, 7.684, 1.09], [-4.358, 4.62, 3.269], [-2.179, 9.228, 3.269], [-4.358, 10.772, 3.269], [2.179, 3.076, 3.269], [0.0, 4.62, 3.269], [-2.179, 3.076, 3.269], [-4.358, 6.152, 5.448], [-2.179, 7.684, 5.448], [4.358, 6.152, 5.448], [-6.537, 7.684, 5.448], [0.0, 6.152, 5.448], [2.179, 7.684, 5.448], [-4.275, 10.751, 7.56], [2.217, 3.161, 7.577], [-0.006, 4.631, 7.603], [-2.16, 9.156, 7.615], [-2.208, 3.103, 7.65], [-4.401, 4.613, 7.703], [0.156, 0.347, 9.373], [0.11, 6.235, 9.736], [-2.352, 7.434, 9.689], [-6.404, 7.99, 9.856], [-2.061, 1.642, 9.871], [-4.987, 5.71, 10.122], [-2.431, 9.595, 11.301], [0.323, 4.572, 11.947], [-8.454, 5.925, 12.002], [-4.004, 3.025, 12.073], [-4.085, 7.586, 12.1], [-6.681, 8.481, 12.825], [-1.401, 2.1, 12.83], [-5.644, 5.275, 12.825], [-2.339, 5.449, 13.027], [-4.04, 9.852, 13.843], [2.494, 5.282, 13.884], [0.356, 6.866, 13.916], [-1.824, 8.405, 13.924], [-7.791, 6.877, 14.624], [-4.582, 6.831, 14.667], [-0.246, 3.695, 14.641], [-3.442, 3.824, 14.722], [-1.836, 1.435, 15.498], [-1.83, 6.068, 15.526], [-6.211, 9.133, 15.508], [-6.183, 4.528, 15.501], [-4.525, 11.487, 16.423], [-0.162, 8.406, 16.482], [-3.488, 8.355, 16.45], [0.866, 5.245, 16.441], [-6.192, 6.838, 17.287], [-1.816, 3.756, 17.32], [-4.005, 5.31, 17.328], [0.348, 2.216, 17.285], [-5.662, 9.881, 18.146], [-1.304, 6.797, 18.169], [-2.366, 9.937, 18.158], [2.007, 6.854, 18.163], [-8.368, 6.067, 19.051], [-4.004, 2.991, 19.068], [-4.003, 7.604, 19.062], [0.348, 4.526, 19.066], [-6.719, 8.391, 19.958], [-2.354, 5.319, 19.981], [-5.657, 5.28, 19.972], [-1.29, 2.188, 19.969], [-4.017, 9.915, 20.815], [0.359, 6.836, 20.821], [-1.827, 8.38, 20.822], [2.526, 5.288, 20.82], [-7.857, 6.791, 21.691], [-3.465, 3.744, 21.686], [-4.542, 6.859, 21.675], [-0.156, 3.784, 21.695]]}}, {"contact_face": "(110)", "contact_strains_percent": [-2.2, -2.4], "area_angstrom2": 107.2, "formula": "Al24Ga29Nb72Os18Sb50", "electron_barrier_eV": 0.4, "hole_barrier_eV": 0.45, "interface_energy_J_per_m2": 0.9, "k_mesh": [4, 2, 1], "largest_force_eV_per_angstrom": 0.03, "relaxation_settled": true, "thickest_mixed_layer_angstrom": 0.0, "contact_atoms": 90, "contact_atoms_over_3.6_angstrom_from_the_semiconductors": 54, "structure_from_the_learned_potential": {"lattice_angstrom": [[8.716, 0.0, 0.0], [0.0, 12.304, 0.0], [3.47, 2.633, 41.017]], "species": ["Os", "Os", "Os", "Os", "Os", "Os", "Nb", "Nb", "Nb", "Nb", "Nb", "Nb", "Nb", "Nb", "Nb", "Nb", "Nb", "Nb", "Nb", "Nb", "Nb", "Nb", "Nb", "Nb", "Ga", "Ga", "Ga", "Ga", "Sb", "Sb", "Ga", "Sb", "Al", "Al", "Sb", "Sb", "Sb", "Al", "Al", "Sb", "Sb", "Sb", "Ga", "Ga", "Sb", "Ga", "Sb", "Ga", "Sb", "Al", "Sb", "Al", "Sb", "Al", "Sb", "Al", "Ga", "Sb", "Ga", "Sb", "Ga", "Sb", "Ga", "Sb", "Sb", "Al", "Sb", "Al", "Sb", "Al", "Sb", "Al", "Ga", "Sb", "Ga", "Sb", "Ga", "Sb", "Ga", "Sb", "Sb", "Al", "Sb", "Al", "Sb", "Al", "Sb", "Al", "Ga", "Sb", "Ga", "Sb", "Ga", "Sb", "Ga", "Sb", "Al", "Al", "Al", "Sb", "Sb", "Sb", "Al", "Sb", "Sb", "Sb", "Ga", "Ga", "Sb", "Ga", "Ga", "Sb", "Al", "Al", "Al", "Sb", "Sb", "Sb", "Sb", "Al", "Sb", "Sb", "Sb", "Ga", "Ga", "Ga", "Ga", "Nb", "Nb", "Nb", "Nb", "Nb", "Nb", "Nb", "Nb", "Nb", "Nb", "Nb", "Nb", "Nb", "Nb", "Nb", "Nb", "Nb", "Nb", "Os", "Os", "Os", "Os", "Os", "Os", "Nb", "Nb", "Nb", "Nb", "Nb", "Nb", "Nb", "Nb", "Nb", "Nb", "Nb", "Nb", "Nb", "Nb", "Nb", "Nb", "Nb", "Nb", "Os", "Os", "Os", "Os", "Os", "Os", "Nb", "Nb", "Nb", "Nb", "Nb", "Nb", "Nb", "Nb", "Nb", "Nb", "Nb", "Nb", "Nb", "Nb", "Nb", "Nb", "Nb", "Nb"], "cartesian_positions_angstrom": [[2.06, 1.303, -15.785], [4.938, 9.483, -15.737], [3.539, 5.408, -15.742], [0.592, 9.496, -15.736], [7.866, 5.406, -15.737], [6.421, 1.311, -15.726], [2.729, 10.994, -14.845], [8.606, 12.092, -14.84], [8.567, 2.842, -14.832], [5.768, 3.911, -14.808], [5.64, 6.903, -14.761], [2.816, 7.984, -14.75], [1.336, 5.413, -14.035], [2.824, 3.384, -14.042], [7.115, 9.485, -14.009], [5.66, 11.529, -13.995], [4.238, 1.289, -13.978], [8.571, 7.45, -13.962], [1.43, 0.897, -13.006], [4.253, 9.057, -12.838], [1.236, 9.964, -12.835], [7.114, 1.81, -12.771], [4.167, 5.836, -12.746], [7.275, 4.926, -12.718], [4.989, 3.33, -12.283], [0.735, 3.418, -12.287], [7.822, 11.517, -12.265], [3.324, 11.533, -12.236], [1.94, 7.315, -11.937], [6.446, 7.486, -11.911], [5.388, 0.422, -11.397], [0.132, 1.234, -10.559], [2.474, 9.357, -10.15], [6.486, 2.96, -10.07], [4.221, 4.693, -9.956], [8.499, 4.776, -9.901], [0.055, 10.505, -9.839], [2.023, 3.207, -9.848], [6.563, 9.062, -9.722], [4.619, 10.892, -9.574], [2.202, 7.817, -7.79], [6.549, 1.611, -7.672], [4.279, 6.132, -7.648], [0.044, 6.223, -7.638], [2.188, 1.595, -7.643], [0.016, 0.027, -7.621], [6.49, 7.594, -7.554], [4.388, 0.157, -7.437], [8.716, 10.772, -5.448], [6.537, 9.228, -5.448], [8.716, 4.62, -5.448], [6.537, 3.076, -5.448], [4.358, 10.772, -5.448], [2.179, 9.228, -5.448], [4.358, 4.62, -5.448], [2.179, 3.076, -5.448], [8.716, 0.0, -3.269], [6.537, 7.684, -3.269], [8.716, 6.152, -3.269], [6.537, 1.532, -3.269], [4.358, 0.0, -3.269], [2.179, 7.684, -3.269], [4.358, 6.152, -3.269], [2.179, 1.532, -3.269], [8.716, 10.772, -1.09], [6.537, 9.228, -1.09], [8.716, 4.62, -1.09], [6.537, 3.076, -1.09], [4.358, 10.772, -1.09], [2.179, 9.228, -1.09], [4.358, 4.62, -1.09], [2.179, 3.076, -1.09], [8.716, 0.0, 1.09], [6.537, 7.684, 1.09], [8.716, 6.152, 1.09], [6.537, 1.532, 1.09], [4.358, 0.0, 1.09], [2.179, 7.684, 1.09], [4.358, 6.152, 1.09], [2.179, 1.532, 1.09], [8.716, 10.772, 3.269], [6.537, 9.228, 3.269], [8.716, 4.62, 3.269], [6.537, 3.076, 3.269], [4.358, 10.772, 3.269], [2.179, 9.228, 3.269], [4.358, 4.62, 3.269], [2.179, 3.076, 3.269], [8.716, 0.0, 5.448], [6.537, 7.684, 5.448], [8.716, 6.152, 5.448], [6.537, 1.532, 5.448], [4.358, 0.0, 5.448], [2.179, 7.684, 5.448], [4.358, 6.152, 5.448], [2.179, 1.532, 5.448], [2.174, 9.245, 7.569], [6.515, 3.082, 7.6], [2.177, 3.074, 7.624], [-0.001, 10.767, 7.636], [8.703, 4.604, 7.635], [4.35, 10.757, 7.637], [6.538, 9.228, 7.648], [4.352, 4.634, 7.651], [6.5, 1.436, 9.707], [2.2, 7.72, 9.726], [0.007, 6.22, 9.755], [4.42, 6.228, 9.801], [2.158, 1.53, 9.813], [4.314, 12.262, 9.842], [0.009, 12.273, 9.842], [6.569, 7.768, 9.914], [6.454, 3.039, 11.766], [2.087, 9.434, 11.796], [2.167, 3.191, 11.888], [8.598, 4.567, 11.925], [4.365, 4.672, 11.98], [4.341, 10.777, 12.092], [8.537, 10.896, 12.151], [6.603, 8.92, 12.378], [1.699, 7.198, 13.341], [6.852, 1.72, 14.055], [2.625, 1.795, 14.079], [8.198, 5.993, 14.284], [4.151, 6.091, 14.304], [1.257, 10.082, 14.411], [5.649, 10.166, 14.447], [0.31, 0.198, 14.879], [6.099, 4.357, 14.895], [0.469, 3.47, 14.895], [3.49, 11.625, 14.94], [6.304, 7.689, 14.992], [3.402, 8.588, 15.032], [1.874, 5.955, 16.03], [0.443, 8.023, 16.08], [3.324, 3.933, 16.067], [4.764, 1.885, 16.09], [6.258, 12.149, 16.163], [7.755, 10.099, 16.176], [7.73, 2.426, 16.842], [1.818, 1.336, 16.879], [7.641, 5.418, 16.87], [4.83, 6.519, 16.91], [1.954, 10.642, 16.951], [4.794, 9.576, 16.989], [2.629, 8.036, 17.828], [1.139, 3.917, 17.809], [5.515, 3.931, 17.825], [8.451, 12.152, 17.865], [4.07, 12.145, 17.871], [6.979, 8.024, 17.868], [6.256, 1.392, 18.778], [0.464, 9.565, 18.799], [3.332, 5.47, 18.752], [6.275, 10.603, 18.83], [0.442, 6.488, 18.749], [3.332, 2.396, 18.761], [3.351, 10.089, 19.703], [6.251, 5.979, 19.661], [0.432, 1.884, 19.662], [4.793, 8.027, 19.689], [7.701, 3.934, 19.656], [1.899, 12.144, 19.691], [4.804, 0.359, 20.669], [7.721, 8.545, 20.663], [1.896, 4.45, 20.638], [7.704, 11.623, 20.678], [1.891, 7.514, 20.651], [4.785, 3.424, 20.647], [5.526, 10.084, 21.571], [8.438, 5.983, 21.544], [2.617, 1.885, 21.555], [1.171, 10.084, 21.57], [4.069, 5.98, 21.547], [6.976, 1.885, 21.561], [3.336, 11.622, 22.471], [6.249, 7.517, 22.457], [0.432, 3.415, 22.446], [3.354, 8.551, 22.462], [6.266, 4.45, 22.454], [0.447, 0.347, 22.47], [0.451, 8.037, 23.441], [3.341, 3.935, 23.424], [6.246, 12.132, 23.445], [1.897, 5.986, 23.427], [4.795, 1.885, 23.434], [7.703, 10.081, 23.462], [1.885, 10.591, 24.355], [4.814, 6.499, 24.313], [7.705, 2.398, 24.333], [4.804, 9.586, 24.355], [7.731, 5.469, 24.331], [1.886, 1.376, 24.34]]}, "structure_relaxed_in_r2scan": {"lattice_angstrom": [[8.716, 0.0, 0.0], [0.0, 12.304, 0.0], [3.449, 2.563, 41.102]], "species": ["Os", "Os", "Os", "Os", "Os", "Os", "Nb", "Nb", "Nb", "Nb", "Nb", "Nb", "Nb", "Nb", "Nb", "Nb", "Nb", "Nb", "Nb", "Nb", "Nb", "Nb", "Nb", "Nb", "Ga", "Ga", "Ga", "Ga", "Sb", "Sb", "Ga", "Sb", "Al", "Al", "Sb", "Sb", "Sb", "Al", "Al", "Sb", "Sb", "Sb", "Ga", "Ga", "Sb", "Ga", "Sb", "Ga", "Sb", "Al", "Sb", "Al", "Sb", "Al", "Sb", "Al", "Ga", "Sb", "Ga", "Sb", "Ga", "Sb", "Ga", "Sb", "Sb", "Al", "Sb", "Al", "Sb", "Al", "Sb", "Al", "Ga", "Sb", "Ga", "Sb", "Ga", "Sb", "Ga", "Sb", "Sb", "Al", "Sb", "Al", "Sb", "Al", "Sb", "Al", "Ga", "Sb", "Ga", "Sb", "Ga", "Sb", "Ga", "Sb", "Al", "Al", "Al", "Sb", "Sb", "Sb", "Al", "Sb", "Sb", "Sb", "Ga", "Ga", "Sb", "Ga", "Ga", "Sb", "Al", "Al", "Al", "Sb", "Sb", "Sb", "Sb", "Al", "Sb", "Sb", "Sb", "Ga", "Ga", "Ga", "Ga", "Nb", "Nb", "Nb", "Nb", "Nb", "Nb", "Nb", "Nb", "Nb", "Nb", "Nb", "Nb", "Nb", "Nb", "Nb", "Nb", "Nb", "Nb", "Os", "Os", "Os", "Os", "Os", "Os", "Nb", "Nb", "Nb", "Nb", "Nb", "Nb", "Nb", "Nb", "Nb", "Nb", "Nb", "Nb", "Nb", "Nb", "Nb", "Nb", "Nb", "Nb", "Os", "Os", "Os", "Os", "Os", "Os", "Nb", "Nb", "Nb", "Nb", "Nb", "Nb", "Nb", "Nb", "Nb", "Nb", "Nb", "Nb", "Nb", "Nb", "Nb", "Nb", "Nb", "Nb"], "cartesian_positions_angstrom": [[2.084, 1.38, -15.818], [4.954, 9.546, -15.766], [3.57, 5.467, -15.778], [0.621, 9.558, -15.759], [7.885, 5.468, -15.774], [6.442, 1.362, -15.77], [2.732, 11.074, -14.882], [8.632, 12.16, -14.898], [8.564, 2.88, -14.875], [5.803, 3.966, -14.872], [5.664, 6.955, -14.798], [2.849, 8.058, -14.784], [1.368, 5.476, -14.077], [2.838, 3.44, -14.069], [7.15, 9.557, -14.042], [5.693, 11.597, -14.046], [4.253, 1.341, -13.995], [8.611, 7.52, -13.993], [1.439, 0.982, -13.06], [4.279, 9.156, -12.883], [1.252, 10.026, -12.831], [7.142, 1.87, -12.808], [4.181, 5.854, -12.831], [7.312, 5.021, -12.815], [5.039, 3.402, -12.341], [0.72, 3.488, -12.338], [7.855, 11.581, -12.298], [3.346, 11.619, -12.304], [2.029, 7.388, -11.954], [6.444, 7.546, -11.933], [5.379, 0.507, -11.412], [0.129, 1.303, -10.596], [2.447, 9.419, -10.137], [6.461, 2.95, -10.07], [4.225, 4.708, -9.99], [8.425, 4.795, -9.934], [0.034, 10.559, -9.827], [2.008, 3.251, -9.802], [6.568, 9.064, -9.719], [4.632, 10.915, -9.628], [2.213, 7.823, -7.8], [6.537, 1.595, -7.683], [4.271, 6.118, -7.665], [0.051, 6.216, -7.646], [2.174, 1.582, -7.646], [-0.001, 0.01, -7.622], [6.486, 7.592, -7.55], [4.377, 0.127, -7.454], [8.716, 10.772, -5.448], [6.537, 9.228, -5.448], [8.716, 4.62, -5.448], [6.537, 3.076, -5.448], [4.358, 10.772, -5.448], [2.179, 9.228, -5.448], [4.358, 4.62, -5.448], [2.179, 3.076, -5.448], [8.716, 0.0, -3.269], [6.537, 7.684, -3.269], [8.716, 6.152, -3.269], [6.537, 1.532, -3.269], [4.358, 0.0, -3.269], [2.179, 7.684, -3.269], [4.358, 6.152, -3.269], [2.179, 1.532, -3.269], [8.716, 10.772, -1.09], [6.537, 9.228, -1.09], [8.716, 4.62, -1.09], [6.537, 3.076, -1.09], [4.358, 10.772, -1.09], [2.179, 9.228, -1.09], [4.358, 4.62, -1.09], [2.179, 3.076, -1.09], [8.716, 0.0, 1.09], [6.537, 7.684, 1.09], [8.716, 6.152, 1.09], [6.537, 1.532, 1.09], [4.358, 0.0, 1.09], [2.179, 7.684, 1.09], [4.358, 6.152, 1.09], [2.179, 1.532, 1.09], [8.716, 10.772, 3.269], [6.537, 9.228, 3.269], [8.716, 4.62, 3.269], [6.537, 3.076, 3.269], [4.358, 10.772, 3.269], [2.179, 9.228, 3.269], [4.358, 4.62, 3.269], [2.179, 3.076, 3.269], [8.716, 0.0, 5.448], [6.537, 7.684, 5.448], [8.716, 6.152, 5.448], [6.537, 1.532, 5.448], [4.358, 0.0, 5.448], [2.179, 7.684, 5.448], [4.358, 6.152, 5.448], [2.179, 1.532, 5.448], [2.177, 9.252, 7.574], [6.522, 3.089, 7.604], [2.174, 3.089, 7.623], [-0.004, 10.778, 7.63], [8.705, 4.63, 7.638], [4.354, 10.777, 7.645], [6.54, 9.231, 7.656], [4.355, 4.643, 7.643], [6.508, 1.454, 9.71], [2.204, 7.718, 9.732], [0.002, 6.228, 9.776], [4.431, 6.234, 9.792], [2.154, 1.53, 9.795], [4.319, 12.282, 9.858], [0.01, 12.269, 9.847], [6.566, 7.785, 9.924], [6.472, 3.048, 11.788], [2.134, 9.436, 11.789], [2.184, 3.186, 11.874], [8.628, 4.565, 11.924], [4.377, 4.683, 11.973], [4.37, 10.816, 12.118], [8.58, 10.902, 12.159], [6.594, 8.935, 12.402], [1.68, 7.224, 13.369], [6.897, 1.756, 14.081], [2.581, 1.768, 14.078], [8.173, 5.967, 14.252], [4.169, 6.09, 14.258], [1.242, 10.078, 14.441], [5.626, 10.143, 14.483], [0.287, 0.161, 14.968], [6.073, 4.34, 15.036], [0.495, 3.493, 14.996], [3.492, 11.631, 14.994], [6.323, 7.679, 15.047], [3.411, 8.584, 15.019], [1.888, 5.96, 16.062], [0.433, 8.001, 16.09], [3.318, 3.918, 16.103], [4.748, 1.85, 16.118], [6.26, 12.136, 16.189], [7.738, 10.081, 16.199], [7.741, 2.412, 16.888], [1.82, 1.302, 16.905], [7.646, 5.432, 16.897], [4.824, 6.518, 16.914], [1.966, 10.612, 16.984], [4.77, 9.55, 17.018], [2.618, 8.017, 17.855], [1.156, 3.913, 17.839], [5.525, 3.917, 17.851], [8.458, 12.131, 17.901], [4.075, 12.134, 17.902], [6.979, 8.028, 17.898], [6.264, 1.375, 18.799], [0.474, 9.556, 18.816], [3.351, 5.463, 18.768], [6.257, 10.589, 18.857], [0.437, 6.478, 18.776], [3.317, 2.374, 18.78], [3.346, 10.072, 19.742], [6.254, 5.971, 19.698], [0.44, 1.872, 19.711], [4.796, 8.008, 19.733], [7.706, 3.922, 19.695], [1.898, 12.137, 19.735], [4.802, 0.346, 20.693], [7.718, 8.529, 20.688], [1.896, 4.438, 20.659], [7.707, 11.614, 20.699], [1.898, 7.504, 20.67], [4.791, 3.41, 20.661], [5.527, 10.073, 21.61], [8.439, 5.973, 21.581], [2.618, 1.872, 21.599], [1.175, 10.071, 21.608], [4.073, 5.97, 21.585], [6.981, 1.877, 21.6], [3.345, 11.606, 22.523], [6.252, 7.512, 22.513], [0.442, 3.41, 22.504], [3.352, 8.543, 22.518], [6.263, 4.439, 22.504], [0.44, 0.331, 22.521], [0.454, 8.033, 23.47], [3.348, 3.924, 23.453], [6.253, 12.12, 23.484], [1.893, 5.973, 23.46], [4.799, 1.875, 23.464], [7.709, 10.075, 23.489], [1.878, 10.58, 24.419], [4.798, 6.491, 24.366], [7.7, 2.39, 24.383], [4.819, 9.576, 24.414], [7.732, 5.463, 24.376], [1.895, 1.356, 24.382]]}}], "notes_on_the_results": {"notes": ["the search could add or remove atoms at the chemical potentials given, as if from a reservoir, and the interface energy includes what that gained; had the two crystals been their only source, with pure elements left over or the alloy's proportions shifted, the same cells would give 1.11 J/m², or less if those elements reacted in turn"]}, "run_times": ["structure search with the learned potential PET-MAD, 2 runs (131 to 193 atoms): 653 to 1,093 s each on 16 vCPUs (AMD EPYC, Intel Xeon).", "r²SCAN relaxation in our DFT code (131 atoms): 156 s on 16 vCPUs (AMD EPYC).", "r²SCAN single point in our DFT code (131 atoms): 985 s on 16 vCPUs (AMD EPYC).", "r²SCAN relaxation in our DFT code (193 atoms): 345 s on 60 vCPUs (Intel Xeon).", "r²SCAN single point in our DFT code (193 atoms): 225 s on 60 vCPUs (Intel Xeon)."]}